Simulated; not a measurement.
{"formula": "C14H12CuN6NiO2", "space_group": "C2/c", "property": "band gap", "method": {"name": "HSE06, without phonons or spin–orbit coupling", "program": "dft", "known_error": "In our tests on nine magnetic oxides of copper, HSE06's gap was always wider than the measured one, by 1.4 eV on average."}, "notes": ["The least direct gap is taken within one spin.", "If this gap lies between the filled and the empty d levels of Ni, HSE06 may overstate it, since in pyrite it sets such levels over 1 eV farther apart than GW does (Zhang and Jiang, 2021, Front. Chem. 9, 747972).", "Excitations within a partly filled d shell can absorb light far below this gap.", "Coordinates of k are in the reciprocal axes of the conventional cell.", "The remaining notes are on the crystal's structure and ground state.", "r²SCAN binds monovalent Cu in oxides too weakly against divalent Cu and the metal, by about 0.1 eV for each Cu atom in our test against measurement. So it makes Cu₂O unstable against CuO and Cu, though the real one is stable.", "r²SCAN+rVV10 can choose the wrong magnetic order, or give one to a crystal that really has none."], "caution": "The crystal's structure or ground state is in some doubt; see the notes after the results.", "values": {"band_gap_eV": 3.84, "gap_type": "indirect, but nearly direct", "valence_top_at": "zone-boundary point k = (0, 1, 0)", "conduction_bottom_at": "Γ", "least_direct_gap_eV": 3.86, "least_direct_gap_at": "Γ", "sizes_of_the_largest_moments_within_atomic_spheres_μB": {"Cu": 0.76}}, "structure": {"cell": {"a": 14.635, "b": 14.779, "c": 7.195, "beta": 109.42}, "sites": [["Cu", "4c", 0.25, 0.25, 0], ["Ni", "4e", 0, 0.5166, 0.25], ["C", "8f", 0.0239, 0.1261, 0.5244], ["C", "8f", 0.0352, 0.0331, 0.5598], ["C", "8f", 0.0897, 0.1856, 0.6468], ["C", "8f", 0.0891, 0.3949, 0.8588], ["C", "8f", 0.0918, 0.4294, 0.3581], ["C", "8f", 0.1167, 0.0055, 0.7148], ["C", "8f", 0.1781, 0.0692, 0.8325], ["O", "8f", 0.1928, 0.2036, 0.2656], ["N", "8f", 0.1453, 0.3379, 0.9222], ["N", "8f", 0.1516, 0.3753, 0.4242], ["N", "8f", 0.1645, 0.1585, 0.8027], ["H", "8f", 0.0366, 0.154, 0.0934], ["H", "8f", 0.0817, 0.2577, 0.6213], ["H", "8f", 0.1328, 0.0653, 0.2491], ["H", "8f", 0.177, 0.2611, 0.3141], ["H", "8f", 0.2395, 0.0483, 0.9565], ["H", "8f", 0.2461, 0.1781, 0.3744]], "relaxed_in": "r²SCAN+rVV10", "starting_structure": "a measured one from the Crystallography Open Database"}, "ground_state": {"method": "r²SCAN+rVV10", "program": "dft", "energy_above_hull_meV_per_atom": 246, "band_gap_eV": 1.53, "magnetic_order": "ferromagnetic", "kind_of_order_is_decided_in_this_method": false}, "notes_on_the_results": {"notes": ["Both edges belong to the majority spin.", "The remaining notes are on the crystal's structure and ground state.", "Its volume ends 5% smaller than in the measured structure from which it began.", "The magnetic order is undecided, since the lowest states are too close to rank with confidence."]}, "run_times": {"this_property": ["HSE06 single point with band energies (72 atoms, 12 k-points, bands at 4 k-points, spin-polarised): 80 s on 32 vCPUs (AMD EPYC)."]}}